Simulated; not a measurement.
{"formula": "CuVO3", "space_group": "Im-3", "property": "phonon spectrum", "method": {"name": "harmonic phonons by finite displacements in r²SCAN", "program": "Our DFT code for the forces and phonopy 4.13 for the interpolation, with our own scripts for the force constants and sums", "known_error": "In our tests of r²SCAN, 11 of 136 crystals with a measured structure had an imaginary mode, and in 7 crystals whose lowest mode was at 20i to 73i cm⁻¹, VASP's lay within 9 cm⁻¹ of it."}, "notes": ["The force constants are from frozen waves at 3 distinct wavevectors, on a superlattice that is at least 12 Å across.", "The electrons are smeared by 0.15 eV, which weakens any anomaly that comes from the Fermi surface.", "The zone's boundary is listed only where a wave doubles the cell.", "The forces are those of its calculated ferrimagnetic order at 0 K.", "The k-points can move a metal's low modes far: in our tests a denser mesh raised one by half in one metal, and made a large imaginary one real in another.", "The spectrum is that of this magnetic state, and weak moments that the real metal lacks could hide an instability.", "The dispersion's lines are in the reciprocal axes of the conventional cell, and run from Γ up to the wave that doubles the primitive cell. A point with * is interpolated, which is least sure for the lowest branches, and can make a real mode imaginary.", "A negative frequency is an imaginary one.", "The remaining notes are on the crystal's structure and ground state.", "A real form can lie above another if it is made at high pressure or temperature. DFT can also misrank two forms, as r²SCAN puts rutile above anatase, and hcp Co above bcc.", "r²SCAN binds monovalent Cu in oxides too weakly against divalent Cu and the metal, by about 0.1 eV for each Cu atom in our test against measurement. So it makes Cu₂O unstable against CuO and Cu, though the real one is stable.", "Without a U, r²SCAN can turn an insulating oxide or halide with moments into a metal.", "r²SCAN can give a metal moments that are too large, or that the real one lacks, and can choose the wrong order."], "caution": "Some of these results are doubtful; see the notes after them.", "structure": {"cell": {"a": 7.217}, "sites": [["Cu", "2a", 0, 0, 0], ["Cu", "6b", 0, 0.5, 0.5], ["V", "8c", 0.25, 0.25, 0.25], ["O", "24g", 0, 0.1847, 0.3023]], "relaxed_in": "r²SCAN", "starting_structure": "a calculated one from the Materials Project"}, "values": {"has_imaginary_modes": true, "most_imaginary_frequency_cm-1": -108, "most_imaginary_at": "Γ", "highest_frequency_cm-1": 655, "optical_frequencies_at_gamma_cm-1": [-108, -81, -81, -81, 76, 76, 76, 83, 83, 145, 145, 145, 170, 170, 170, 229, 229, 229, 240, 240, 267, 267, 267, 289, 289, 289, 368, 368, 368, 383, 408, 408, 408, 422, 422, 422, 428, 428, 428, 465, 466, 466, 466, 473, 473, 473, 494, 494, 494, 531, 531, 550, 550, 550, 599, 599, 599], "frequencies_at_zone_boundary_cm-1": {"N": [-73, -71, -48, 3, 56, 115, 130, 132, 140, 141, 141, 155, 157, 187, 189, 204, 220, 221, 228, 233, 244, 250, 257, 259, 262, 271, 274, 279, 290, 297, 325, 326, 342, 366, 369, 375, 393, 398, 405, 417, 417, 435, 436, 451, 460, 462, 469, 474, 487, 491, 493, 497, 501, 521, 526, 541, 550, 572, 589, 596], "H": [-45, -45, -45, -25, -25, -25, 66, 66, 66, 118, 118, 118, 143, 143, 143, 191, 191, 191, 204, 204, 204, 249, 249, 249, 260, 260, 260, 298, 298, 302, 354, 354, 354, 393, 393, 393, 396, 396, 443, 443, 443, 447, 447, 447, 466, 474, 474, 478, 495, 495, 495, 507, 507, 522, 522, 522, 547, 547, 547, 655]}, "dispersion_cm-1": {"(ζ, 0, 0)": {"ζ = 0": [-108, -81, -81, -81, 0, 0, 0, 76, 76, 76, 83, 83, 145, 145, 145, 170, 170, 170, 229, 229, 229, 240, 240, 267, 267, 267, 289, 289, 289, 368, 368, 368, 383, 408, 408, 408, 422, 422, 422, 428, 428, 428, 465, 466, 466, 466, 473, 473, 473, 494, 494, 494, 531, 531, 550, 550, 550, 599, 599, 599], "ζ = 1/2*": [-73, -65, -61, -53, 49, 57, 75, 96, 107, 137, 138, 143, 156, 166, 171, 174, 192, 198, 207, 235, 237, 241, 250, 252, 277, 287, 289, 291, 306, 309, 317, 333, 338, 367, 385, 404, 411, 412, 412, 420, 426, 443, 455, 458, 466, 469, 472, 477, 477, 485, 489, 490, 519, 529, 530, 538, 555, 566, 573, 626], "ζ = 1": [-45, -45, -45, -25, -25, -25, 66, 66, 66, 118, 118, 118, 143, 143, 143, 191, 191, 191, 204, 204, 204, 249, 249, 249, 260, 260, 260, 298, 298, 302, 354, 354, 354, 393, 393, 393, 396, 396, 443, 443, 443, 447, 447, 447, 466, 474, 474, 478, 495, 495, 495, 507, 507, 522, 522, 522, 547, 547, 547, 655]}, "(ζ, ζ, 0)": {"ζ = 0": [-108, -81, -81, -81, 0, 0, 0, 76, 76, 76, 83, 83, 145, 145, 145, 170, 170, 170, 229, 229, 229, 240, 240, 267, 267, 267, 289, 289, 289, 368, 368, 368, 383, 408, 408, 408, 422, 422, 422, 428, 428, 428, 465, 466, 466, 466, 473, 473, 473, 494, 494, 494, 531, 531, 550, 550, 550, 599, 599, 599], "ζ = 1/4*": [-78, -73, -57, -56, 55, 75, 83, 117, 122, 129, 138, 138, 150, 155, 157, 167, 168, 177, 210, 225, 232, 234, 247, 259, 260, 266, 277, 289, 307, 341, 349, 359, 372, 385, 390, 395, 409, 416, 418, 418, 435, 442, 450, 453, 455, 467, 469, 474, 478, 489, 491, 494, 522, 527, 539, 545, 549, 583, 595, 598], "ζ = 1/2": [-73, -71, -48, 3, 56, 115, 130, 132, 140, 141, 141, 155, 157, 187, 189, 204, 220, 221, 228, 233, 244, 250, 257, 259, 262, 271, 274, 279, 290, 297, 325, 326, 342, 366, 369, 375, 393, 398, 405, 417, 417, 435, 436, 451, 460, 462, 469, 474, 487, 491, 493, 497, 501, 521, 526, 541, 550, 572, 589, 596]}, "(ζ, ζ, ζ)": {"ζ = 0": [-108, -81, -81, -81, 0, 0, 0, 76, 76, 76, 83, 83, 145, 145, 145, 170, 170, 170, 229, 229, 229, 240, 240, 267, 267, 267, 289, 289, 289, 368, 368, 368, 383, 408, 408, 408, 422, 422, 422, 428, 428, 428, 465, 466, 466, 466, 473, 473, 473, 494, 494, 494, 531, 531, 550, 550, 550, 599, 599, 599], "ζ = 1/2*": [-67, -67, -67, 118, 118, 133, 133, 133, 154, 154, 154, 169, 209, 209, 209, 220, 220, 220, 229, 229, 229, 239, 239, 271, 280, 280, 280, 292, 292, 294, 294, 294, 361, 361, 361, 376, 376, 376, 377, 423, 423, 438, 438, 438, 458, 458, 458, 471, 479, 479, 479, 504, 504, 504, 537, 542, 542, 577, 577, 577], "ζ = 1": [-45, -45, -45, -25, -25, -25, 66, 66, 66, 118, 118, 118, 143, 143, 143, 191, 191, 191, 204, 204, 204, 249, 249, 249, 260, 260, 260, 298, 298, 302, 354, 354, 354, 393, 393, 393, 396, 396, 443, 443, 443, 447, 447, 447, 466, 474, 474, 478, 495, 495, 495, 507, 507, 522, 522, 522, 547, 547, 547, 655]}}, "density_of_states": {"bin_width_cm-1": 40, "percent_of_modes": [0, 2, 4, 9, 7, 8, 8, 5, 5, 7, 8, 12, 8, 7, 4, 1, 0], "percent_imaginary": 5.5}, "mean_frequency_cm-1": null, "zero_point_energy_meV_per_atom": null, "vibrational_entropy_J_per_K_mol_atoms": null, "isochoric_heat_capacity_J_per_K_mol_atoms": null}, "ground_state": {"method": "r²SCAN", "program": "our DFT code", "energy_above_hull_meV_per_atom": 76, "magnetic_order": "ferrimagnetic"}, "notes_on_the_results": {"notes": ["The imaginary modes weren't calculated again with more k-points, although too few can make one where the bands are steep.", "There are imaginary modes at 3 of the 3 wavevectors that were calculated. The lowest calculated mode is 108i cm⁻¹ at Γ. It has 99% of its kinetic energy on V. V moves furthest. So in r²SCAN the crystal would distort at 0 K, but that functional can invent such a mode in a magnetic metal. In our test it gave a stable ferromagnet (hcp Co) a mode of about 250i cm⁻¹ in two codes, where PBEsol has a real one at 266 cm⁻¹.", "The sums over the modes don't count as values, since they need every mode to be real. With every imaginary mode, which is 5.5% of all, taken as a real one of the same size, the sums over the zone give a mean frequency of 320 cm⁻¹, a zero-point energy of 59.5 meV per atom, and at 298 K an entropy of 21.2 and a heat capacity of 20.0 J/(K·mol of atoms).", "It's calculated as a metal, without LO–TO splitting, so if the real crystal has a gap, the top of each band of modes may be too low.", "The remaining notes are on the crystal's structure and ground state.", "The crystal lies 76 meV per atom above another structure of this formula, one from the Materials Project in space group R-3."]}, "run_times": {"this_property": ["Our DFT code, r²SCAN single point, 29 runs (spin-polarised): from 23 s (20 atoms, 8×8×8 k-mesh) to 10 min (40 atoms, 256 k-points) on 16 vCPUs (AMD EPYC), summing to 3.0 h.", "phonopy, phonon spectrum and thermal properties from given force constants (20 atoms): 3 s on 4 vCPUs (AMD EPYC).", "phonopy, phonon density of states from given force constants (20 atoms): 2 s on 4 vCPUs (AMD EPYC).", "phonopy, phonon dispersion from given force constants (20 atoms): 2 s on 4 vCPUs (AMD EPYC).", "Together these used 48 vCPU-hours."]}}